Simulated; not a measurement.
{"molecule": "CF2Br2", "what": "The cross section and rate for the ionisation of dibromodifluoromethane by electrons, with its polarisability, in the gas", "formula": "CBr2F2", "about": "Each species is calculated as one molecule in vacuum, in its lowest form found. Molecules are chosen to fill series, and some have never been made.", "series": ["The ions of MF2Br2, in the gas", "The ions of CBr2X2, in the gas", "The ions of CF2X2, in the gas", "The ions of CFₙBr2, in the gas", "The ions of CF₄₋ₙBrₙ, in the gas", "The ions of CF2Brₙ, in the gas"], "method": {"structure": "The lowest form found of the neutral, a singlet, from starts that the learned potential OrbMol-v2 proposed. It was relaxed in ωB97X-D3(BJ), in PySCF.", "cross_section": "The binary-encounter-Bethe (BEB) model of Kim and Rudd (Phys. Rev. A 50, 3954), a formula with no fitted constant, on the binding and kinetic energies of Hartree–Fock orbitals from PySCF 2.15.1. Those are in def2-TZVP. The level with the largest share (94%) of the orbital that ωB97X-D3(BJ)'s ion lacks is moved to ωB97M-V's vertical ionisation energy, as is any that lies above that, and the others keep Hartree–Fock's energies, which are often too deep. The rates depend strongly on those levels, so they're rougher than the peak. It's the total over all the ions that a collision gives, but leaves out excitation followed by autoionisation. Orbitals of like energies are listed together. Atoms beyond Ne have that basis uncontracted, and SBKJC core potentials, after Huo and Kim (Chem. Phys. Lett. 319, 576). Ionisation from those cores is left out.", "on_G₀W₀'s_levels": "The same sum, on ωB97X-D3(BJ)'s orbitals in that basis, with their binding energies from PySCF's G₀W₀ (density-fitted, by analytic continuation), and with no level moved. Each estimates a band of the photoelectron spectrum, without spin–orbit coupling, though beyond about 20 eV a real band often breaks up into satellites. Levels that DFT puts deeper than 40 eV only keep DFT's energies, and are marked so. A level's make-up is Löwdin's, in the free atoms' orbitals.", "dipole_and_polarisability": "ωB97M-V without its VV10 term, in PySCF, with all electrons in x2c-TZVPPall and diffuse functions. The polarisability is the electronic part alone, from the dipole in small static fields."}, "checks_against_measurements": ["On 13 measured peak cross sections of main-group molecules (etchants, CO2 and halides of Si, Ga, Ge and Sn), BEB on Hartree–Fock's levels is off by a mean of 1.54 Å² (20.6%), and it misses the limits that were set beforehand (20% in values, 50% in their differences, and 85% of those with the right sign). Its mean signed error is -9.8%, and its largest is 3.71 Å². Its differences between related molecules are 38% off, and 10 of the 11 that are clearly not zero have the right sign. On those 13, BEB on G₀W₀'s levels is off by 22.7%, and misses the limits too. On 7 more (alcohols, oxides of nitrogen and C2H2), which are too few to judge, the two are off by 12.5% and 20.6%, or 16.1% and 19.5% with a rough value for SiMe4.", "The rates, and the cross sections away from the peak, aren't checked.", "On 240 measured photoelectron bands up to 20 eV, of 50 small closed-shell molecules with no metal (matched in order), G₀W₀ is off by a mean of 0.24 eV (1.6%) and at most 1.0 eV, which passes the limit of 3% that was set beforehand. On 58 measured first bands of closed shells, many with heavy atoms, G₀W₀ is off by a mean of 0.15 eV (1.3%) and at most 0.5 eV, which passes the limit of 3% that was set beforehand. Radicals' aren't checked.", "On 16 measured polarisabilities (of hydrides, halides, three metallocenes and OsO4), ωB97M-V is off by a mean of 0.31 Å³ (3.6%), which passes the limit of 6% that was set beforehand, as do its trends. Its mean signed error is -2.2%, and its largest is 0.93 Å³. Its differences between related molecules are 11% off, and 23 of the 23 that are clearly not zero have the right sign."], "vertical_ionisation_energy_eV": {"ωB97M-V": 10.96, "PBE0-D3(BJ)": 10.71, "r²SCAN-D4": 10.58, "B2GP-PLYP-D3(BJ)": 10.9, "CCSD(T)": 11.04}, "Hartree–Fock_orbitals_[binding_eV,kinetic_eV,electrons]": [[11.6, 20.3, 2, "moved to the ionisation energy"], [12.0, 20.7, 2], [12.6, 21.3, 2], [12.9, 19.8, 2], [14.1, 42.3, 2], [17.1, 51.5, 2], [18.6, 92.4, 2], [19.5, 87.0, 2], [21.5, 66.1, 4], [22.3, 77.1, 2], [25.4, 66.9, 2], [29.2, 15.7, 2], [31.0, 26.9, 2], [45.1, 105.4, 2], [47.0, 94.5, 2], [314.0, 436.6, 2], [717.4, 1013.4, 4]], "BEB_cross_section_Å²": {"12 eV": 0.14, "15 eV": 1.32, "20 eV": 3.45, "30 eV": 6.62, "50 eV": 9.49, "70 eV": 10.2, "100 eV": 10.1, "200 eV": 8.28, "500 eV": 5.01, "1000 eV": 3.08}, "its_peak": {"eV": 80, "Å²": 10.3}, "BEB_rate_coefficient_for_Maxwellian_electrons_m³_per_s": {"kT = 2 eV": {"value": 1.7e-16, "with_the_methods'_highest_and_lowest_ionisation_energies": [1.7e-16, 1.9e-16]}, "kT = 3 eV": {"value": 1.7e-15, "with_the_methods'_highest_and_lowest_ionisation_energies": [1.6e-15, 1.8e-15]}, "kT = 5 eV": {"value": 1.2e-14, "with_the_methods'_highest_and_lowest_ionisation_energies": [1.2e-14, 1.3e-14]}, "kT = 10 eV": {"value": 6.6e-14, "with_the_methods'_highest_and_lowest_ionisation_energies": [6.6e-14, 6.8e-14]}}, "on_G₀W₀'s_levels": {"G₀W₀_levels_[binding_eV,kinetic_eV,electrons,make-up]": [[11.1, 20.7, 2, "99% Br 4p"], [11.5, 22.4, 2, "97% Br 4p"], [12.0, 24.1, 2, "92% Br 4p"], [12.3, 20.4, 2, "96% Br 4p"], [13.2, 51.3, 2, "49% Br 4p, 36% F 2p"], [15.6, 63.8, 2, "58% F 2p, 28% Br 4p"], [16.1, 91.9, 2, "97% F 2p"], [16.8, 86.3, 2, "97% F 2p"], [19.0, 56.6, 4, "54% F 2p"], [20.2, 79.2, 2, "75% F 2p"], [22.7, 70.7, 2, "50% F 2p"], [25.7, 15.6, 2, "79% Br 4s"], [26.9, 25.6, 2, "62% Br 4s"], [38.7, 105.9, 2, "82% F 2s"], [40.5, 92.9, 2, "71% F 2s"], [287.3, 436.1, 2, "100% C 1s", "DFT's"], [675.5, 1012.8, 4, "100% F 1s", "DFT's"]], "BEB_cross_section_Å²": {"12 eV": 0.185, "15 eV": 1.59, "20 eV": 3.98, "30 eV": 7.58, "50 eV": 10.7, "70 eV": 11.5, "100 eV": 11.3, "200 eV": 9.19, "500 eV": 5.53, "1000 eV": 3.39}, "its_peak": {"eV": 78, "Å²": 11.5}, "BEB_rate_coefficient_for_Maxwellian_electrons_m³_per_s": {"kT = 2 eV": 2.1e-16, "kT = 3 eV": 2e-15, "kT = 5 eV": 1.4e-14, "kT = 10 eV": 7.6e-14}, "agreement": "Its first level, at 11.06 eV, is within 1% of ωB97M-V's vertical ionisation energy without its spin–orbit shift. Its peak is 12% above that on Hartree–Fock's levels, and its rate at kT = 3 eV is 19% above theirs."}, "in_ωB97M-V": {"dipole_moment_D": 0.65, "mean_polarisability_Å³": 8.76}, "atoms_in_ωB97X-D3(BJ)_Å": "C 0.000 0.000 0.000; F -0.945 -0.055 -0.940; F -0.513 0.624 1.061; Br 1.502 1.002 -0.663; Br 0.510 -1.787 0.495", "run_times": ["ωB97X-D3(BJ) relaxations of a neutral species, with its vibrations, and its single points in four functionals and with spin–orbit coupling, and its ions at that structure, its Hartree–Fock orbitals and its dipole in small fields, in PySCF (5 atoms): 519 s on 4 vCPUs (AMD EPYC).", "ωB97X-D3(BJ) single points of a neutral and its cation, with the neutral's Hartree–Fock orbitals and G0W0 levels, in PySCF (5 atoms): 72 s on 4 vCPUs (AMD EPYC)."]}